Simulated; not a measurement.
{"material": "amorphous SiO₂/largely crystalline HfO₂ with an oxide layer of 75% Ge and 25% Nb", "family": "dipole layers between amorphous silica and largely crystalline hafnia", "design": {"dopant": "Nb", "codopant": "Ge", "share": 75}, "added_cations_1e14_per_cm2": {"Ge": 5.44, "Nb": 1.81}, "method": "Learned potentials made this structure. NEP89 quenched the two films, and PET-MAD relaxed them, and then, with every mass set to 25 u, melted the middle of the stack at 5000 K, held it at 3200 K for 4.5 ps, cooled it to 1400 K in 9 ps and then to 100 K, and relaxed it. r²SCAN at 500 eV (PAW, Γ point, dipole correction) then relaxed it for up to 12 steps, towards 0.12 eV/Å. Atoms tagged 0 stayed where the potentials put them, and those tagged 2 moved as one body. The undoped stacks' and crystalline oxides' values were calculated beforehand in the DFT code, with the same PAW files. A threshold shift is the vacuum step of a blank, which is the same stack with a layer of HfO₂, less this stack's.", "check_against_measurements": "This method missed its check: for six elements, differences between mean shifts were 0.32 V off, where 0.25 was allowed and predicting no change gives 0.44. That supports a large change's direction, and not its size. The other quantities are unchecked. No measured shift was compared for Ge. No measured shift was compared for Nb.", "limits": "There is no silicon channel, gate metal or fixed charge, and the layer was put at the interface by hand. The potentials have no explicit long-range electrostatics. PET-MAD's energies favour large dipoles more than r²SCAN's do, so it probably exaggerates differences between layers. The slab's free faces can set its gap. The melt's height is fixed by an assumed volume for each oxide, which the added thickness mostly repeats.", "note": "This is one small glass. Its step scatters from glass to glass by 0.6 to 1.2 V, depending on the layer, so only the mean of many is a prediction. A state's shares are as the DFT code divides it among the atoms, and another division would give other shares.", "zero_of_the_shifts": "The blank only adds HfO₂ to HfO₂, which should shift nothing, yet its vacuum step lies 0.26 ± 0.05 V from that of the stack with no layer, for an unknown cause. So the zero of these shifts is unsure by about that much, and those from the blank were mostly more negative than the measured ones. This layer's mean shift is negative from the blank and positive from the stack with no layer, so the calculation doesn't show which way it moves a threshold.", "threshold_shift_of_all_cells_V": {"mean": -0.084, "standard_error": 0.078, "cells": 128, "mean_from_the_stack_with_no_layer": 0.18}, "r2SCAN": {"vacuum_step_hafnia_less_silica_eV": -3.758, "slab_gap_eV": 1.291, "highest_filled_state_shares": {"O": 0.94, "Si": 0.0, "Hf": 0.0, "Ge": 0.05, "Nb": 0.01}, "lowest_empty_state_shares": {"O": 0.45, "Si": 0.0, "Hf": 0.41, "Ge": 0.13, "Nb": 0.0}, "threshold_shift_V": 2.655, "largest_force_left_eV_per_angstrom": 1.821, "dopants": {"Ge": {"effective_coordination_number": 3.93, "oxygen_bond_angstrom": 1.767, "share_of_its_oxygens_on_Si": 0.25, "share_of_its_oxygens_on_Hf": 0.54}, "Nb": {"effective_coordination_number": 4.2, "oxygen_bond_angstrom": 1.872, "share_of_its_oxygens_on_Si": 0.33, "share_of_its_oxygens_on_Hf": 0.11}}, "Si_O_Si_bridges": 42, "oxygens_on_one_Si": 12, "O_O_bonds": 0}, "structure_from_the_learned_potentials": {"cell_angstrom": [10.5, 10.5, 29.0], "elements": "O Si O Si O O Si Si O Si O Si O O O O Si O O O O Si Si O O O Si O O O O O Si O O O O Si O O O O Si O O Si Si Si O O O Si O O Si O O O O O O Si Si O O O O O Si Si Si Si O O O O O Hf O Hf O Hf O O O O Hf O O O Hf O O O Hf Hf O O O O O Hf O O O Hf O O O O O Hf Hf Hf Hf Hf Hf O O Hf O O O O Hf Hf O Hf O O Hf O Hf O O O O Hf Hf Hf O O O O O Ge O Nb Ge O O O Ge O O O Ge O O O O O O O O Nb Ge O Ge", "tags": "1100011110000011101010000110011010101000100101000000110010011111111111001212111211112212122112111112212212221221121221222122121222221111221212111111111111111111111111111", "positions_angstrom": [[2.478, 0.204, 13.01], [7.147, 1.177, 10.577], [5.775, 4.204, 5.381], [0.482, 7.724, 6.024], [7.397, 4.171, 7.391], [2.614, 3.715, 9.772], [5.424, 9.229, 15.28], [3.654, 6.774, 16.224], [6.051, 1.283, 11.79], [7.151, 4.893, 5.944], [1.87, 5.605, 8.26], [2.647, 4.184, 8.27], [4.549, 8.046, 6.282], [10.038, 4.964, 7.256], [6.996, 2.386, 9.479], [5.66, 6.159, 10.954], [5.804, 7.187, 9.711], [0.224, 9.252, 5.48], [7.345, 7.76, 9.676], [6.677, 8.81, 7.395], [4.542, 9.939, 14.184], [1.114, 0.074, 5.933], [10.056, 5.0, 5.625], [2.691, 8.866, 8.185], [0.391, 0.531, 7.301], [5.095, 3.726, 10.612], [3.538, 3.566, 11.066], [0.072, 7.45, 7.6], [1.223, 1.496, 5.151], [10.058, 5.744, 9.677], [0.744, 1.253, 11.545], [8.544, 4.627, 5.12], [3.134, 8.686, 9.786], [0.797, 4.043, 5.144], [3.262, 2.028, 11.453], [3.434, 2.932, 5.436], [7.029, 10.313, 9.722], [5.918, 7.465, 6.913], [4.088, 4.281, 7.535], [10.306, 6.548, 5.142], [3.368, 5.951, 14.94], [8.363, 1.619, 7.486], [0.286, 5.98, 8.28], [3.195, 4.718, 12.141], [2.669, 10.062, 5.986], [6.251, 4.658, 11.27], [9.507, 0.617, 8.108], [7.537, 9.067, 8.741], [5.611, 6.534, 8.206], [2.092, 7.518, 5.972], [8.942, 9.605, 8.213], [4.738, 3.371, 6.338], [8.522, 1.388, 11.443], [9.973, 1.46, 9.38], [7.131, 2.637, 7.875], [1.788, 3.089, 7.398], [7.757, 4.726, 10.689], [5.706, 2.26, 7.109], [6.842, 6.506, 5.976], [4.367, 7.593, 12.985], [2.656, 7.416, 10.705], [9.953, 1.936, 10.897], [3.548, 0.68, 14.075], [0.513, 10.425, 18.431], [4.769, 8.441, 9.795], [10.496, 8.541, 10.747], [1.333, 7.338, 13.13], [2.714, 10.126, 10.437], [2.268, 0.749, 11.505], [9.349, 5.007, 10.926], [1.808, 2.898, 5.76], [3.081, 8.616, 6.62], [7.261, 8.381, 18.2], [2.021, 9.033, 23.876], [9.012, 0.232, 20.127], [5.522, 9.031, 23.872], [10.008, 6.853, 15.444], [0.197, 6.901, 19.787], [7.344, 2.983, 18.112], [3.772, 2.634, 23.438], [1.852, 2.781, 20.111], [3.785, 1.942, 19.897], [7.41, 6.637, 15.241], [4.772, 7.998, 16.118], [3.774, 4.103, 22.047], [7.274, 4.102, 22.056], [9.055, 4.152, 18.446], [2.03, 6.59, 23.82], [9.001, 8.06, 20.011], [0.271, 4.106, 22.059], [7.271, 2.629, 23.442], [9.341, 8.527, 13.359], [5.478, 0.307, 20.036], [9.021, 6.589, 23.827], [5.543, 4.282, 18.344], [0.222, 1.562, 19.781], [3.678, 8.932, 18.49], [5.603, 10.377, 16.497], [2.03, 5.635, 20.08], [2.025, 3.782, 23.868], [7.276, 1.377, 21.856], [6.641, 1.785, 16.472], [3.78, 6.631, 21.862], [0.264, 1.38, 21.861], [7.331, 5.62, 18.095], [5.524, 5.22, 22.344], [0.269, 9.352, 22.062], [7.274, 6.63, 21.865], [5.527, 5.553, 20.065], [3.77, 9.351, 22.055], [9.02, 3.781, 23.876], [1.815, 4.119, 18.544], [5.646, 9.558, 18.451], [3.773, 7.882, 23.449], [3.746, 7.02, 19.656], [0.271, 7.885, 23.456], [9.022, 5.222, 22.352], [2.131, 0.294, 20.318], [5.523, 1.338, 23.808], [7.272, 7.882, 23.452], [3.77, 1.376, 21.856], [9.082, 5.484, 20.087], [7.274, 9.349, 22.058], [5.523, 6.587, 23.822], [9.042, 9.456, 18.372], [0.27, 2.634, 23.446], [3.719, 3.754, 18.952], [5.523, 10.465, 22.339], [0.274, 6.632, 21.87], [9.02, 9.033, 23.88], [2.02, 10.469, 22.345], [5.519, 3.779, 23.869], [7.25, 6.934, 19.724], [4.117, 6.088, 17.766], [0.164, 2.922, 18.235], [3.052, 0.939, 18.199], [2.02, 1.342, 23.813], [9.02, 10.469, 22.346], [7.331, 1.669, 19.79], [2.025, 5.222, 22.346], [9.0, 2.774, 20.046], [9.018, 1.338, 23.819], [1.859, 8.149, 19.812], [5.67, 2.83, 19.946], [6.098, 4.202, 16.252], [10.378, 7.63, 12.143], [8.931, 4.301, 16.415], [3.011, 6.654, 12.525], [7.498, 5.224, 16.154], [7.03, 1.882, 14.58], [4.882, 2.338, 17.171], [4.42, 2.059, 13.925], [2.129, 9.736, 18.893], [2.342, 3.448, 16.731], [0.373, 5.571, 18.011], [10.4, 7.954, 18.005], [6.017, 2.332, 13.194], [2.739, 0.882, 15.484], [9.565, 6.021, 12.168], [5.502, 8.041, 19.916], [6.874, 9.022, 14.66], [6.358, 4.026, 12.806], [10.032, 3.541, 11.122], [9.066, 9.43, 16.308], [2.21, 7.461, 16.766], [8.574, 8.217, 14.965], [3.193, 1.966, 16.722], [7.411, 0.488, 18.083], [0.57, 6.927, 16.733]]}, "structure_after_r2SCAN": {"cell_angstrom": [10.5, 10.5, 29.0], "elements": "O Si O Si O O Si Si O Si O Si O O O O Si O O O O Si Si O O O Si O O O O O Si O O O O Si O O O O Si O O Si Si Si O O O Si O O Si O O O O O O Si Si O O O O O Si Si Si Si O O O O O Hf O Hf O Hf O O O O Hf O O O Hf O O O Hf Hf O O O O O Hf O O O Hf O O O O O Hf Hf Hf Hf Hf Hf O O Hf O O O O Hf Hf O Hf O O Hf O Hf O O O O Hf Hf Hf O O O O O Ge O Nb Ge O O O Ge O O O Ge O O O O O O O O Nb Ge O Ge", "tags": "1100011110000011101010000110011010101000100101000000110010011111111111001212111211112212122112111112212212221221121221222122121222221111221212111111111111111111111111111", "positions_angstrom": [[2.554, 0.118, 13.103], [7.182, 1.161, 10.585], [5.775, 4.204, 5.381], [0.482, 7.724, 6.024], [7.397, 4.171, 7.391], [2.602, 3.653, 9.759], [5.623, 9.23, 15.489], [3.773, 6.909, 16.739], [6.109, 1.254, 11.837], [7.151, 4.893, 5.944], [1.87, 5.605, 8.26], [2.647, 4.184, 8.27], [4.549, 8.046, 6.282], [10.038, 4.964, 7.256], [6.997, 2.362, 9.484], [5.611, 6.151, 10.967], [5.807, 7.18, 9.71], [0.224, 9.252, 5.48], [7.339, 7.751, 9.677], [6.677, 8.81, 7.395], [4.675, 9.772, 14.32], [1.114, 0.074, 5.933], [10.056, 5.0, 5.625], [2.691, 8.866, 8.185], [0.391, 0.531, 7.301], [5.063, 3.695, 10.619], [3.511, 3.49, 11.058], [0.072, 7.45, 7.6], [1.223, 1.496, 5.151], [10.082, 5.72, 9.698], [0.775, 1.252, 11.621], [8.544, 4.627, 5.12], [3.164, 8.735, 9.741], [0.797, 4.043, 5.144], [3.292, 1.969, 11.515], [3.434, 2.932, 5.436], [7.026, 10.295, 9.743], [5.918, 7.465, 6.913], [4.088, 4.281, 7.535], [10.306, 6.548, 5.142], [2.969, 5.767, 15.956], [8.363, 1.619, 7.486], [0.286, 5.98, 8.28], [3.099, 4.608, 12.142], [2.669, 10.062, 5.986], [6.212, 4.637, 11.259], [9.507, 0.617, 8.108], [7.537, 9.067, 8.741], [5.611, 6.534, 8.206], [2.092, 7.518, 5.972], [8.942, 9.605, 8.213], [4.738, 3.371, 6.338], [8.552, 1.369, 11.46], [10.001, 1.436, 9.4], [7.131, 2.637, 7.875], [1.788, 3.089, 7.398], [7.695, 4.674, 10.626], [5.706, 2.26, 7.109], [6.842, 6.506, 5.976], [3.956, 7.199, 13.271], [2.587, 7.428, 10.512], [9.984, 1.914, 10.915], [3.674, 0.531, 14.155], [0.799, 10.469, 18.62], [4.782, 8.444, 9.841], [10.21, 8.658, 10.761], [1.137, 7.063, 12.915], [2.727, 10.104, 10.506], [2.29, 0.705, 11.601], [9.28, 4.98, 10.898], [1.808, 2.898, 5.76], [3.081, 8.616, 6.62], [7.543, 8.403, 18.394], [2.318, 9.088, 24.069], [9.288, 0.275, 20.314], [5.818, 9.086, 24.065], [10.367, 7.017, 15.641], [0.481, 6.931, 19.953], [7.617, 3.013, 18.317], [4.069, 2.689, 23.631], [2.14, 2.829, 20.237], [4.032, 1.97, 20.067], [7.764, 6.646, 15.413], [5.009, 7.95, 16.319], [4.071, 4.158, 22.24], [7.57, 4.157, 22.249], [9.325, 4.18, 18.653], [2.327, 6.645, 24.013], [9.285, 8.096, 20.232], [0.568, 4.161, 22.252], [7.568, 2.684, 23.636], [9.453, 8.559, 13.503], [5.795, 0.332, 20.27], [9.318, 6.644, 24.02], [5.836, 4.326, 18.573], [0.496, 1.612, 19.963], [4.016, 9.003, 18.84], [5.806, 10.378, 16.672], [2.32, 5.673, 20.298], [2.322, 3.837, 24.061], [7.572, 1.432, 22.049], [6.888, 1.851, 16.585], [4.077, 6.687, 22.055], [0.561, 1.435, 22.054], [7.637, 5.683, 18.276], [5.821, 5.276, 22.537], [0.566, 9.407, 22.255], [7.571, 6.685, 22.058], [5.906, 5.544, 20.313], [4.067, 9.406, 22.248], [9.316, 3.836, 24.069], [2.11, 4.146, 18.602], [5.956, 9.6, 18.658], [4.07, 7.938, 23.642], [4.002, 7.162, 19.965], [0.568, 7.94, 23.648], [9.318, 5.277, 22.545], [2.428, 0.341, 20.51], [5.82, 1.393, 24.001], [7.568, 7.937, 23.645], [4.067, 1.432, 22.049], [9.381, 5.513, 20.288], [7.57, 9.404, 22.251], [5.82, 6.642, 24.014], [9.317, 9.488, 18.518], [0.567, 2.689, 23.639], [4.001, 3.762, 19.044], [5.819, 10.52, 22.532], [0.57, 6.687, 22.063], [9.316, 9.088, 24.073], [2.317, 10.524, 22.538], [5.816, 3.835, 24.062], [7.548, 6.979, 19.921], [4.434, 6.262, 18.191], [0.409, 2.972, 18.443], [3.385, 0.888, 18.374], [2.316, 1.397, 24.006], [9.317, 10.524, 22.539], [7.601, 1.694, 19.969], [2.321, 5.277, 22.539], [9.273, 2.805, 20.258], [9.314, 1.394, 24.012], [2.094, 8.23, 20.028], [5.92, 2.845, 20.124], [6.4, 4.248, 16.48], [10.186, 7.613, 12.03], [9.219, 4.327, 16.623], [2.781, 6.54, 12.194], [7.804, 5.269, 16.369], [7.092, 1.946, 14.676], [5.131, 2.33, 17.234], [4.519, 1.928, 13.999], [2.414, 9.785, 19.056], [2.483, 3.214, 16.903], [0.721, 5.637, 18.175], [10.59, 7.945, 18.188], [6.074, 2.301, 13.232], [2.953, 0.71, 15.638], [9.323, 6.033, 12.131], [5.838, 8.089, 20.176], [7.073, 8.983, 14.906], [6.328, 3.996, 12.805], [10.004, 3.532, 11.134], [9.307, 9.555, 16.496], [2.474, 7.892, 17.261], [8.855, 8.269, 15.162], [3.458, 1.834, 16.82], [7.634, 0.516, 18.27], [0.961, 7.008, 16.913]]}, "run_times": ["melt and quench of 2 cells with the learned potential PET-MAD, 64 runs (169 atoms): 3,325 to 6,371 s each on 4 vCPUs (AMD EPYC, Intel Xeon).", "r²SCAN relaxation, 128 runs (169 atoms): 109 to 1,990 s each on 16 vCPUs (AMD EPYC, Intel Xeon).", "HSE06 single point, 4 runs (169 atoms): 419 to 728 s each on 16 vCPUs (AMD EPYC, Intel Xeon)."]}